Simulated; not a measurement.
{"formula": "MgPt9Sn2", "space_group": "P4/mmm", "property": "orbital make-up of the electronic states", "method": {"name": "r²SCAN, with Löwdin's projections of the states", "program": "our DFT code", "known_error": "In our tests on 61 crystals, our DFT code and VASP agreed within 0.05 eV on a centre and 1 point on a share nine times in ten, but another choice of orbitals often changes a share by 10 to 60% of itself, and typically moves a centre by 0.1 eV, or by 0.3 for an early metal's d and 0.7 for a metal's p."}, "notes": ["Our DFT code projects the states on free atoms' orbitals, made orthogonal by Löwdin's method, and our own script averages over energy, so counts and shares are approximate.", "A shell's centre is the mean energy of the middle 80% of its filled states, over all its element's atoms, and its marks are the means around their 10% and 90% points. Its count includes its share of the bonds, so a formally empty shell has one too.", "Energies are from the Fermi level, and states are counted down to −12 eV, or −17 for Sn 5s and Sn 5p. A shell may have gaps between its marks, so its centre is a mean and needn't be a level. Weight in a distant band can pull a mark far out, and the centre too.", "Densities of states are of both spins, and are converged to about 5%, except beside narrow peaks and in dips. Those at the Fermi level are averaged over about 0.1 eV, so beside a steep edge they take in its tail.", "The rest of the states lies in shells that aren't named, such as most elements' outer s, or in no orbital, as between the atoms. Most metals' empty p shells aren't projected on, so their neighbours' counts and shares take in part of that weight.", "These states are calculated without spin–orbit coupling, which would split Pt 5d and Sn 5p."], "values": {"filled_shells": {"Pt 5d": {"electrons_per_atom": 9.0, "centre_eV": -3.32, "lower_mark_eV": -5.7, "upper_mark_eV": -1.1}, "Sn 5s": {"electrons_per_atom": 1.5, "centre_eV": -7.9, "lower_mark_eV": -10.6, "upper_mark_eV": -0.9}, "Sn 5p": {"electrons_per_atom": 2.5, "centre_eV": -5.24, "lower_mark_eV": -7.7, "upper_mark_eV": -1.8}}, "states_at_the_fermi_level_per_eV_per_atom": 0.59, "mean_states_per_eV_per_atom_in_ranges_from_the_fermi_level": {"−1.5 to 0 eV": 0.83, "−0.3 to 0 eV": 0.67, "0 to 0.3 eV": 0.47, "0 to 1.5 eV": 0.32}, "shares_at_the_fermi_level_percent": {"Pt 5d": 88, "Sn 5p": 3, "Sn 5s": 1, "the rest": 8}, "states_at_the_fermi_level_per_eV_per_atom_of_its_element": {"Pt 5d": 0.69, "Sn 5s": 0.041, "Sn 5p": 0.089}}, "structure": {"cell": {"a": 3.989, "c": 11.994}, "sites": [["Mg", "1a", 0, 0, 0], ["Pt", "1c", 0.5, 0.5, 0], ["Pt", "2e", 0, 0.5, 0.5], ["Pt", "2h", 0.5, 0.5, 0.3321], ["Pt", "4i", 0, 0.5, 0.1609], ["Sn", "2g", 0, 0, 0.3274]], "relaxed_in": "r²SCAN", "starting_structure": "a calculated one from the Alexandria database"}, "ground_state": {"method": "r²SCAN", "program": "our DFT code", "energy_above_hull_meV_per_atom": 0, "magnetic_order": "none"}, "notes_on_the_results": {"notes": ["Within 1.5 eV of the Fermi level the density of states, per eV and atom and averaged over about 0.1 eV, is highest (1.35) at the lower end of that range. Within 1.5 eV of the Fermi level it is lowest (0.084) at +0.60 eV."]}, "run_times": {"this_property": ["Our DFT code, r²SCAN single point with density of states (12 atoms, 243 k-points, 1,734-point k-mesh for the density of states): 21 s on 16 vCPUs (AMD EPYC)."]}}